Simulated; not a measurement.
{"formula": "PtAuSb", "space_group": "C2/m", "property": "Mössbauer parameters", "of": {"nucleus": "121Sb"}, "method": {"name": "r²SCAN", "program": "dft", "known_error": "In our tests its isomer shifts missed 16 measured ones by 0.5 mm/s on average, and its quadrupole couplings missed 83 measured ones of various elements, three of them Sb's, by 10% in the median."}, "notes": ["The parameters are for atoms at rest. Velocities are for the γ ray of 37.13 keV. The coupling is eQVzz, for the ground level's tabulated quadrupole moment Q of −543 mb (Stone, IAEA, INDC(NDS)-0833, 2021).", "The isomer shift is against InSb, from the density at the nucleus by a straight line that is fitted to the measured shifts of 16 sites. In our tests that line put InSb itself at +0.47 mm/s, and not at zero. How well it ranks similar crystals hasn't been tested.", "Spin–orbit coupling is left out, which can move the gradients at and beside Pt, Au and Sb. In our tests it moved some heavy elements' by next to nothing, and Bi's in Bi₂Se₃ by over half."], "caution": "Some of these results are doubtful; see the notes after them.", "values": {"sites": {"Sb": {"isomer_shift_mm_per_s": -1.38, "quadrupole_coupling_mm_per_s": 1.95, "Vzz_1e21_V_per_m2": -4.46, "asymmetry": 0.36, "Vzz_axis": "at 47° to its shortest bond (to Pt)"}}}, "structure": {"cell": {"a": 12.039, "b": 3.81, "c": 5.449, "beta": 109.5}, "sites": [["Pt", "4i", 0.1399, 0, 0.1721], ["Au", "4i", 0.4775, 0, 0.2375], ["Sb", "4i", 0.1931, 0, 0.6967]], "relaxed_in": "r²SCAN", "starting_structure": "a calculated one from the Alexandria database"}, "ground_state": {"method": "r²SCAN", "program": "dft", "energy_above_hull_meV_per_atom": 112, "magnetic_order": "none"}, "notes_on_the_results": {"notes": ["At Sb, a coarser mesh of k-points changes the quadrupole coupling by 0.10 mm/s.", "By Löwdin's projections, Sb's valence shell holds 1.78 s and 3.19 p electrons, of which the p orbital along the axis of Vzz holds 1.11 electrons, and the two across it 1.04 each on average. These counts move charge from anions to cations, so they compare only between sites with like neighbours, and to about 0.03 electron. In our tests an imbalance of under 0.2 electron followed the gradient poorly. In a few test crystals an s electron was worth about −19 mm/s of shift, and a p electron +1."]}, "run_times": {"this_property": ["r²SCAN single point with electric field gradients, 2 runs (6 atoms): 18 s (1,728 k-points) and 37 s (3,645 k-points) on 16 vCPUs (Intel Xeon).", "r²SCAN single point (6 atoms, 800 k-points): 62 s on 4 vCPUs (Intel Xeon).", "Together these used 19 vCPU-minutes."]}}